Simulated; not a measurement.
{"formula": "La2Pt15Ag2", "space_group": "R-3m", "property": "orbital make-up of the electronic states", "method": {"name": "r²SCAN, with Löwdin's projections of the states", "program": "our DFT code", "known_error": "In our tests on 61 crystals, our DFT code and VASP agreed within 0.05 eV on a centre and 1 point on a share nine times in ten, but another choice of orbitals often changes a share by 10 to 60% of itself, and typically moves a centre by 0.1 eV, or by 0.3 for an early metal's d and 0.7 for a metal's p."}, "notes": ["Our DFT code projects the states on free atoms' orbitals, made orthogonal by Löwdin's method, and our own script averages over energy, so counts and shares are approximate.", "A shell's centre is the mean energy of the middle 80% of its filled states, over all its element's atoms, and its marks are the means around their 10% and 90% points. Its count includes its share of the bonds, so a formally empty shell has one too.", "Energies are from the Fermi level, and states are counted down to −12 eV, or −17 for La 5d. A shell may have gaps between its marks, so its centre is a mean and needn't be a level. Weight in a distant band can pull a mark far out, and the centre too.", "Densities of states are of both spins, and are converged to about 5%, except beside narrow peaks and in dips. Those at the Fermi level are averaged over about 0.1 eV, so beside a steep edge they take in its tail.", "The rest of the states lies in shells that aren't named, such as most elements' outer s, or in no orbital, as between the atoms. Most metals' empty p shells aren't projected on, so their neighbours' counts and shares take in part of that weight.", "The d shell of La is wide enough to take in part of the neighbours' states, so its weight in the filled states and at the Fermi level can be too high.", "The f shell of La is empty in the free atom, so its count is mixed in from other states, and its weight in the filled states and at the Fermi level depends much on the projection.", "These states are calculated without spin–orbit coupling, which would split Pt 5d."], "structure": {"cell": {"a": 9.337, "c": 13.329}, "sites": [["La", "6c", 0, 0, 0.3436], ["Pt", "9d", 0.5, 0, 0.5], ["Pt", "18f", 0.3138, 0, 0], ["Pt", "18h", 0.165, 0.835, 0.4921], ["Ag", "6c", 0, 0, 0.0995]], "relaxed_in": "r²SCAN", "starting_structure": "a calculated one from the Alexandria database"}, "values": {"filled_shells": {"La 5d": {"electrons_per_atom": 2.0, "centre_eV": -3.35, "lower_mark_eV": -6.2, "upper_mark_eV": -0.9}, "La 4f": {"electrons_per_atom": 0.2, "centre_eV": -2.17, "lower_mark_eV": -5.0, "upper_mark_eV": -0.5}, "Pt 5d": {"electrons_per_atom": 8.9, "centre_eV": -3.27, "lower_mark_eV": -5.8, "upper_mark_eV": -0.9}, "Ag 4d": {"electrons_per_atom": 9.8, "centre_eV": -4.44, "lower_mark_eV": -5.8, "upper_mark_eV": -2.5}}, "states_at_the_fermi_level_per_eV_per_atom": 0.69, "mean_states_per_eV_per_atom_in_ranges_from_the_fermi_level": {"−1.5 to 0 eV": 1.11, "−0.3 to 0 eV": 0.65, "0 to 0.3 eV": 0.67, "0 to 1.5 eV": 0.45}, "shares_at_the_fermi_level_percent": {"Pt 5d": 80, "La 5d": 3, "Ag 4d": 1, "La 4f": 1, "the rest": 15}, "states_at_the_fermi_level_per_eV_per_atom_of_its_element": {"La 5d": 0.21, "La 4f": 0.052, "Pt 5d": 0.7, "Ag 4d": 0.062}}, "ground_state": {"method": "r²SCAN", "program": "our DFT code", "energy_above_hull_meV_per_atom": 24, "magnetic_order": "none"}, "notes_on_the_results": {"notes": ["Within 1.5 eV of the Fermi level the density of states, per eV and atom and averaged over about 0.1 eV, is highest (1.86) at −1.45 eV. Within 1.5 eV of the Fermi level it is lowest (0.23) at +0.85 eV."]}, "run_times": {"this_property": ["Our DFT code, r²SCAN single point with density of states (19 atoms, 5×5×5 k-mesh, 10×10×10 k-mesh for the density of states): 44 s on 16 vCPUs (AMD EPYC)."]}}